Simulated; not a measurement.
{"formula": "SrLaAgTe3", "space_group": "Cmcm", "property": "effective masses", "method": {"name": "r²SCAN+rVV10 without spin–orbit coupling or phonons, as the bare bands' conductivity masses, averaged over each edge's carriers at 300 K", "program": "The DFT code and BoltzTraP2 26.3.1", "known_error": "In our tests against HSE06 with spin–orbit coupling, r²SCAN's mean masses were 8% off for the electrons of 12 semiconductors and 13% off for the holes of nine, which were mostly too light."}, "notes": ["A carrier's mass is the harmonic mean over directions.", "The distance to the next band is the least at one k-point, among the states within 0.1 eV of the edge.", "Spin–orbit coupling on its heavy atoms can change the masses markedly.", "Coordinates of k are in the reciprocal axes of the conventional cell.", "The remaining notes are on the crystal's structure and ground state.", "r²SCAN+rVV10 puts Cu's and Ag's filled d levels too high, so such a compound's gap is typically 0.6 to 1.1 eV too narrow, and can close.", "With spin–orbit coupling a gap in r²SCAN+rVV10 is usually too narrow, so it needn't be nearer the real one than the gap without."], "structure": {"cell": {"a": 4.508, "b": 14.776, "c": 11.766}, "sites": [["Ag", "4c", 0, 0.4744, 0.25], ["Sr", "4c", 0, 0.7579, 0.25], ["La", "4a", 0, 0, 0], ["Te", "4c", 0, 0.0909, 0.25], ["Te", "8f", 0, 0.3536, 0.0668]], "relaxed_in": "r²SCAN+rVV10", "starting_structure": "a calculated one from the Alexandria database"}, "values": {"electron_mass_mₑ": 0.77, "electron_masses_by_direction_mₑ": {"along a": 0.43, "along c": 1.2, "along b": 1.3}, "electron_density_of_states_mass_mₑ": 0.95, "effective_density_of_conduction_states_at_300_K_per_cm3": 2.3e+19, "conduction_bottom_at": "zone-boundary point k = (0, 1, 0)", "distance_to_the_next_conduction_band_eV": 0.11, "hole_mass_mₑ": 0.75, "hole_masses_by_direction_mₑ": {"along c": 0.42, "along a": 1.1, "along b": 1.4}, "hole_density_of_states_mass_mₑ": 0.83, "effective_density_of_valence_states_at_300_K_per_cm3": 1.9e+19, "valence_top_at": "Γ", "distance_to_the_next_valence_band_eV": 0.0}, "ground_state": {"method": "r²SCAN+rVV10", "program": "dft", "energy_above_hull_meV_per_atom": 15, "magnetic_order": "none"}, "run_times": {"this_property": ["r²SCAN+rVV10 single point with band energies, 6 runs (12 atoms, 24 k-points): from 6 s (bands at 34 k-points) to 24 s (bands at 320 k-points) on 16 vCPUs (AMD EPYC), summing to 2.0 min.", "BoltzTraP2, band interpolation and Boltzmann transport (12 atoms, 6 bands, 496 irreducible k-points): 10 s on 4 vCPUs (AMD EPYC).", "Together these used 32 vCPU-minutes."]}}